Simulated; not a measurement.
{"formula": "Sm(HCO2)3", "space_group": "R3m", "property": "elastic stiffness", "method": {"name": "r²SCAN, from the stresses under strains of about 1% with the atoms relaxed, at 0 K", "program": "our DFT code", "known_error": "In our tests of r²SCAN on semiconductors and insulators without moments, the bulk modulus was typically 6% from the measured one (167 crystals), and the shear modulus 4%, mostly too high (57)."}, "notes": ["The constants are the independent ones, in Voigt's notation, with x along a and y in the plane of a and b.", "The first three moduli are a polycrystal's, as Hill's means of Reuss's and Voigt's bounds, and they give the sound speeds and the Debye temperature. The hydrostatic bulk modulus is a single crystal's, in the limit of zero pressure. The minimum conductivity is Cahill's estimate of what vibrations alone would carry in the same solid fully disordered, at high temperature, and isn't the crystal's.", "Cahill's estimate counts every atom, as if the stiff vibrations within a molecule carried heat like the rest, so it may be far too high.", "An elastically stable crystal can still have unstable vibrations.", "With 4f held in the core, any softening from those electrons' order or their response to a strain is left out. In our tests on 19 such crystals of trivalent lanthanides, eight of them elements, the bulk modulus was typically 4% from the measured one.", "The remaining notes are on the crystal's structure and ground state.", "Sm is calculated as trivalent, with its 4f electrons held in the core, so their moment and levels are left out. Its PAW file is pslibrary's, regenerated with an added f projector that was set by agreement with VASP.", "Sm's empty 4f level may really lie below the conduction band, and narrow the gap.", "The gap in r²SCAN is usually too narrow, unless a real 4f level lies inside it."], "structure": {"cell": {"a": 10.493, "c": 4.029}, "sites": [["Sm", "3a", 0, 0, 0], ["H", "9b", 0.1614, 0.8386, 0.469], ["C", "9b", 0.18, 0.82, 0.2101], ["O", "9b", 0.1329, 0.8671, 0.9834], ["O", "9b", 0.2489, 0.7511, 0.162]], "relaxed_in": "r²SCAN", "starting_structure": "a measured one from the Crystallography Open Database"}, "values": {"bulk_modulus_GPa": 88.0, "shear_modulus_GPa": 35.5, "young_modulus_GPa": 94.0, "poisson_ratio": 0.32, "elastically_stable": true, "elastic_constants_GPa": {"C11": 144, "C12": 75.2, "C13": 55.2, "C33": 136, "C44": 35.0, "C14": -9.1}, "density_g_per_cm3": 3.7, "hydrostatic_bulk_modulus_GPa": 87.7, "bulk_modulus_bounds_GPa": [87.7, 88.4], "shear_modulus_bounds_GPa": [34.3, 36.8], "universal_anisotropy_index": 0.37, "bulk_over_shear_modulus": 2.48, "young_moduli_along_x_y_z_GPa": [93.7, 93.7, 108], "linear_compressibilities_along_x_y_z_per_TPa": [3.41, 3.41, 4.58], "longitudinal_sound_speed_km_per_s": 6.05, "transverse_sound_speed_km_per_s": 3.1, "mean_sound_speed_km_per_s": 3.47, "debye_temperature_K": 482, "minimum_lattice_thermal_conductivity_W_per_m_K": 1.5}, "ground_state": {"method": "r²SCAN", "program": "our DFT code", "energy_above_hull_meV_per_atom": 125, "magnetic_order_without_4f_moments": "none"}, "run_times": {"this_property": ["Our DFT code, r²SCAN relaxation in a fixed cell for the elastic constants, 4 runs (13 atoms, 175 k-points): from 14 s to 15 s (both of those: 5 steps) on 16 vCPUs (AMD EPYC), summing to 59 s.", "Our DFT code, r²SCAN relaxation in a fixed cell for the elastic constants (13 atoms, 175 k-points, 2 steps): 14 s on 4 vCPUs (AMD EPYC).", "Together these used 17 vCPU-minutes."]}}